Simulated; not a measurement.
{"formula": "Cs2SnBr6", "space_group": "Fm-3m", "property": "an insulator's band gap by Slater's half-occupation idea, a semilocal stand-in for GW", "method": {"name": "the DFT-1/2 method, starting from the crystal as relaxed in r²SCAN+rVV10", "program": "VASP 6.6.1; Quantum ESPRESSO 7.5 for the free atoms' tabulated potentials", "run_in": "PBEsol-1/2", "in_general": "Ferreira, Marques and Teles's method (2008) adds to PBEsol the change in an atom's potential on losing half an electron, cut off to give the widest gap. It is self-consistent, without spin–orbit coupling. Quantum ESPRESSO's atomic code gives that change in the potential, and VASP the levels. Our own scripts trim the change, add it to the PAW data, choose the shells and radii, and find the band edges.", "caveats": ["Its base functional and its rule for d shells were kept here partly because the alternatives overshot measured gaps further, and this crystal may have been among those compared."]}, "values": {"band_gap_in_PBEsol-1/2_in_eV": 2.28, "excess_of_the_least_direct_gap_over_the_band_gap_in_PBEsol-1/2_in_eV": 0}, "structure": {"cell": {"a": 10.778}, "sites": [["Cs", "8c", 0.25, 0.25, 0.25], ["Sn", "4a", 0, 0, 0], ["Br", "24e", 0.2434, 0, 0]], "relaxed_in": "r²SCAN+rVV10", "starting_structure": "a calculated one from the Materials Project"}, "notes_on_the_results": {"notes": ["Band gap in PBEsol-1/2, by VASP, on the structure that r²SCAN+rVV10 gave: 2.28 eV, direct, at Γ.", "In plain PBEsol, the valence top's projection on the atoms' orbitals is 100% Br p. Half an electron was taken from Br 4p.", "The radius was scanned on a coarser k-mesh, where plain PBEsol gives a gap of 1.23 eV. With Br 4p's potential cut off at 1.58, 1.85 and 2.16 Å, the gap is 2.08, 2.27 and 2.18 eV, so 1.90 Å was taken, at the peak of a curve through those.", "With the correction, the projection is 100% Br p at the valence top, and 49% Sn s and 43% Br p at the conduction bottom.", "Band gap in r²SCAN+rVV10 itself, by our DFT code in the ground state: 1.66 eV, direct, at Γ."]}, "run_times": {"this_calculation": ["VASP, PBEsol-1/2 ground state and band-edge search, with the coarser runs that choose the correction (9 atoms, 3×3×3 k-mesh): 97 s on 16 vCPUs (AMD EPYC)."]}}